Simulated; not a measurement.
{"formula": "Ca2S", "space_group": "R-3m", "property": "optical response and colour of a metal", "method": {"name": "r²SCAN+rVV10", "program": "dft", "known_error": "In our tests on 21 metals, its reflectance near 633 nm missed the measured one by 4 percentage points in the median, but by 19 to 28 in copper, TiN and AuAl₂, and in an earlier test by 38 in VN."}, "notes": ["The spectrum is that of independent particles, without local fields or spin–orbit coupling. The free electrons' damping isn't calculated, but taken as 0.1 eV. The transitions between bands are smeared by 0.1 eV, and their lifetimes, which would smooth peaks and dips, are left out.", "A reflectance is a flat surface's at normal incidence, and the colour is that of its mirror reflection in daylight. They and ε are means over polarisations. The film is free-standing and has that mean ε, and the sunlight is AM1.5G. The sphere is far smaller than the wavelength, and a value for a range is a mean over photon energy. The dip is the lowest clear local minimum from 390 to 750 nm, and its place is only rough.", "The lowest plasmon is taken as the first energy at which ε₁ rises through zero with an ε₂ under 2, or under 5 if that zero is sharp. The strongest peak of energy loss can lie far higher."], "values": {"unscreened_plasma_energy_of_free_electrons_eV": 1.97, "least_unscreened_plasma_energy_over_polarisations_eV": 1.04, "polarisation_of_plasmon_and_onset": "across c", "lowest_plasmon_eV": 2.19, "interband_onset_eV": null, "width_of_clear_window_above_plasmon_eV": 0.0, "reflectance_percent": {"450 nm": 4, "550 nm": 28, "633 nm": 53, "650 nm": 57}, "permittivity_at_633_nm": {"ε1": -3.4, "ε2": 2.4}, "dip_in_reflectance": {"wavelength_nm": 450, "reflectance_percent": 4}, "interband_ε2": {"0.5 eV": 29, "0.75 eV": 8.9, "1 eV": 8.3, "1.25 eV": 9.8, "1.5 eV": 8.8, "2 eV": 2.1, "3 eV": 0.83, "5 eV": 3.8}, "plasmonic_quality_−ε1/ε2_at_633_nm": 1.4, "colour_CIELAB": {"L*": 62, "a*": 16, "b*": 57, "C*": 59}, "sunlight_absorbed_by_an_opaque_piece_percent": 56, "daylight_through_a_10_nm_film_percent": 85, "width_of_hyperbolic_range_eV": 0.51, "absorption_of_a_small_sphere_in_water_um2_per_um3": {"400 to 700 nm": 25, "700 to 1350 nm": 23}, "mean_interband_ε2_from_800_to_2500_nm": 11}, "structure": {"cell": {"a": 3.968, "c": 39.111}, "sites": [["Ca", "3a", 0, 0, 0], ["Ca", "3b", 0, 0, 0.5], ["Ca", "6c", 0, 0, 0.249], ["S", "6c", 0, 0, 0.3757]], "relaxed_in": "r²SCAN+rVV10", "starting_structure": "a calculated one from the Open Quantum Materials Database"}, "ground_state": {"method": "r²SCAN+rVV10", "program": "dft", "energy_above_hull_meV_per_atom": 61, "magnetic_order": "none"}, "notes_on_the_results": {"notes": ["The free electrons' plasma energy is 1.97 eV (2.3 across c and 1.0 along c). The plasmon is given for light polarised across c, where the crystal conducts best. With the transitions between bands, the lowest plasmon lies at 2.19 eV, where that polarisation's ε₁ rises through zero and ε₂, with the free electrons' part, is 1.1. By axis, the lowest plasmons are: 2.19 eV across c and 2.58 eV (a zero at 0.20 eV is too damped) along c.", "Up to 8 eV, the mean ε₂ of the transitions between bands has local peaks of 11 at 1.2 eV and 5.9 at 5.3 eV. For light polarised across c, the ε₂ of the transitions between bands is already over 1 at 0.3 eV, the lowest energy that is looked at, so no onset is given. But it falls under 1 higher up. Counting only energies below 5 eV, it stays there longest from 2.25 eV, and that stretch ends at 3.36 eV. It is over 1 at the plasmon, so no clear window, in which it would stay under 1, opens there.", "At 633 nm, by axis, ε is −1.2 + 1.3i across c and −7.9 + 4.6i along c. Depending on the polarisation, it reflects 43% across c and 73% along c, a contrast of 30 points.", "Between 0.5 and 5 eV, a small sphere of it in water absorbs with its most prominent peak at 1.77 eV, where its cross-section for each volume is 55 μm² per μm³ and ε is −2.6 + 2.1i for the polarisation that absorbs most. The sphere's plasmon needs ε₁ near −3.5 and a small ε₂.", "From 0.48 eV to 0.99 eV the crystal is hyperbolic: ε₁ is negative for one polarisation and positive for another, and in both larger in size than ε₂. The loss matters least at 0.88 eV, where ε is −12 + 7.2i across c and 13 + 8.5i along c. Its lower end is set by the negative ε₁, and just beyond it ε is −54 + 54i across c. Its upper end is set by the negative ε₁, and just beyond it ε is −7.6 + 7.8i across c."]}, "run_times": {"this_property": ["r²SCAN+rVV10 single point with independent-particle optics (6 atoms, 432 k-points, 96 bands, k·p interpolation between the k-points): 37 s on 4 vCPUs (AMD EPYC)."]}}